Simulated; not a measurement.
{"formula": "TlCo3O6", "space_group": "C2/m", "property": "relaxed structure and formation energy", "method": {"name": "r²SCAN+U (U = 2.3 eV on Co)", "program": "our DFT code", "known_error": "On oxides and halides with a U in our tests, it missed measured formation enthalpies by 0.03 eV per atom and volumes by 1% on average. Its competing phases and elements may have used any of our builds. Put on one zero, their energies agreed within 0.13 meV per atom in nine of ten, but about one magnetic run in fifty ended in another state."}, "notes": ["A learned potential took the relaxation's first steps, and DFT finished it. No distortion of lower symmetry was looked for, except any that an order of spins or orbitals brings, so the crystal may be unstable against one.", "The values with spin–orbit coupling rest on a further run, with no atom moved. All the others leave it out. In our tests on six compounds, our DFT code and VASP differed by 0.01 eV per atom on average in the coupling's effect on the formation energy.", "The hull is built from a list of measured and predicted phases of these elements, in the same method. Most of those were relaxed by a learned potential and then loosely by DFT, which in a few left the potential's cell as it was.", "The energies of the metals with a U, and of O₂, F₂ and Cl₂, each have a shift that is fitted to measured formation enthalpies.", "A label such as Co1 counts that element's sites, in the structure's order.", "The formation energy is relative to hcp Tl, Co's fitted energy and O₂'s fitted energy.", "Our list of phases has no other structure of this formula, so none was compared.", "In a compound of low-spin Fe, Co or Ni without moments, the gap in r²SCAN+U can be too wide as well as too narrow."], "structure": {"cell": {"a": 4.865, "b": 8.405, "c": 5.675, "beta": 107.53}, "sites": [["Tl", "2a", 0, 0, 0], ["Co", "2d", 0, 0.5, 0.5], ["Co", "4h", 0, 0.1662, 0.5], ["O", "4i", 0.2221, 0, 0.6849], ["O", "8j", 0.2369, 0.3384, 0.6851]], "relaxed_in": "r²SCAN+U (U = 2.3 eV on Co)", "before_relaxation": {"source": "a calculated one, made by putting other elements into a structure from the Materials Project or the Crystallography Open Database and relaxing it with the learned potential PET-OMat", "space_group": "C2/m", "cell": {"a": 4.908, "b": 8.473, "c": 5.801, "beta": 106.97}, "sites": [["Tl", "2a", 0, 0, 0], ["Co", "2d", 0, 0.5, 0.5], ["Co", "4h", 0, 0.1664, 0.5], ["O", "4i", 0.2204, 0, 0.682], ["O", "8j", 0.2342, 0.3382, 0.6799]]}}, "values": {"formation_energy_eV_per_atom": -1.09, "energy_above_hull_meV_per_atom": 44, "band_gap_eV": 1.43, "gap_is_direct": false, "least_direct_gap_eV": 1.57, "density_g_per_cm3": 7.16, "volume_Å3_per_atom": 11.06, "magnetic_order": "none", "formation_energy_with_spin_orbit_eV_per_atom": -1.079, "band_gap_with_spin_orbit_eV": 1.45, "least_direct_gap_with_spin_orbit_eV": 1.58, "dimensions_of_bonding": 3, "is_polar": false, "nearest_neighbours_Å": {"Co–O": 1.88, "Tl–O": 2.3}, "neighbours": {"Tl": "6 O (4 at 2.30 and 2 at 2.35 Å)", "Co1": "6 O (4 at 1.88 and 2 at 1.94 Å) [CoO₆ octahedron, angles 84 to 96°]", "Co2": "6 O (2 at 1.88, 2 at 1.89 and 2 at 1.95 Å) [CoO₆ octahedron, angles 84 to 96°]", "O1": "3 Co (2 at 1.88 and 1 at 1.94 Å) and 1 Tl at 2.35 Å", "O2": "3 Co (1 at 1.88, 1 at 1.89 and 1 at 1.95 Å) and 1 Tl at 2.30 Å"}, "shortest_distances_of_other_pairs_Å": {"Co–Co": 2.79, "Tl–Co": 3.13}, "lowest_mixture_of_other_formulas": [{"formula": "Co3O4", "space_group": "Fd-3m", "share_of_atoms": 0.7, "formation_energy_eV_per_atom": -1.309, "structure_is_from": "the Materials Project"}, {"formula": "Tl2O3", "space_group": "Ia-3", "share_of_atoms": 0.25, "formation_energy_eV_per_atom": -0.872, "structure_is_from": "the Materials Project"}, {"formula": "O2", "share_of_atoms": 0.05}], "energy_above_that_mixture_meV_per_atom": 44}, "notes_on_the_results": {"notes": ["Through its 6 O, Tl shares edges with 6 Co, and corners with 6 Co. Through its 6 O, each Co shares edges with 2 Tl and 6 Co, and corners with 2 Tl.", "This is the lowest state found from six collinear starts. With the two compared states relaxed and with the full k-points, this state lies 511 meV per Co below parallel spins.", "Occupations of the d shells' natural orbitals, out of 1 for each spin, with U = 2.3 eV on Co: Co1, 0.99 × 2, 0.98, 0.36, 0.32 in both spins; Co2, 0.99 × 3, 0.35, 0.33 in both spins.", "A run that starts from free atoms' orbitals, with high parallel spins, ends instead in a metal with moments of 1.8 μB. That lies 230 meV per atom above the lowest state that a search of the orbitals finds, with both on a starting guess that a learned potential had relaxed and DFT hadn't.", "The band gap is indirect, from a point near k = (0.26, 0.38, 0.4) to a point near k = (0.26, 1, 0.26). The least direct gap lies at a point near k = (0.25, 0.83, 0.25). Here k is in the reciprocal axes of the conventional cell."]}, "run_times": {"relaxation_and_ground_state": ["Our DFT code, r²SCAN+U single point, 17 runs: from 3 s (10 atoms, 63 k-points) to 81 s (10 atoms, 180 k-points, spin-polarised, light settings) on 4 vCPUs, summing to 8.7 min.", "Our DFT code, r²SCAN+U search for the lowest filling of the orbitals, 2 runs (10 atoms, 3×3×3 k-mesh, spin-polarised, light settings): 55 s to 3.5 min each on 4 vCPUs.", "Our DFT code, r²SCAN+U relaxation, 3 runs (10 atoms): from 15 s (100 k-points, 6 steps) to 3.4 min (360 k-points, spin-polarised, 11 steps) on 4 vCPUs (Intel Xeon), summing to 5.1 min.", "Our DFT code, r²SCAN+U relaxation (10 atoms, 336 k-points, spin-polarised, 2 steps): 19 s on 16 vCPUs (AMD EPYC 9R45).", "Our DFT code, r²SCAN+U single point with band energies, 3 runs (10 atoms, 360 k-points): from 20 s (bands at 25 k-points) to 34 s (bands at 162 k-points) on 4 vCPUs, summing to 80 s.", "Our DFT code, r²SCAN+U+SOC single point with band energies (10 atoms, 63 k-points, bands at 15 k-points): 45 s on 4 vCPUs (Intel Xeon 6975P-C).", "Together these used 86 vCPU-minutes."]}}